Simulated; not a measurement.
{"formula": "Ag3RhF7", "space_group": "Cm", "property": "a calculation that gave no result", "of": {"calculation": "piezoelectricity"}, "method": {"name": "piezoelectricity, for the crystal as relaxed in r²SCAN", "program": "dft"}, "notes": ["Perturbation theory here doesn't take r²SCAN with spin. So this calculation moves atoms for the vibrations and the Born charges, and takes the electronic permittivity from HSE06, or failing that from PBEsol. It also repeats the whole in PBEsol, for comparison. But where the gap on the k-mesh is under 0.3 eV, it first relaxes the crystal again, with a U or in PBEsol, and in PBEsol perturbation theory gives everything.", "The remaining notes are on the crystal's structure and ground state.", "Without a U, r²SCAN can turn an insulating oxide or halide with moments into a metal.", "r²SCAN can give a metal moments that are too large, or that the real one lacks, and can choose the wrong order."], "caution": "Some of these results are doubtful; see the notes after them.", "structure": {"cell": {"a": 8.089, "b": 7.435, "c": 6.03, "beta": 122.2}, "sites": [["Ag", "2a", 0, 0, 0], ["Ag", "4b", 0.0023, 0.2464, 0.4358], ["Rh", "2a", 0.5024, 0, 0.9455], ["F", "2a", 0.0114, 0, 0.6286], ["F", "2a", 0.3769, 0, 0.15], ["F", "2a", 0.6449, 0, 0.7664], ["F", "4b", 0.1605, 0.3022, 0.1797], ["F", "4b", 0.3457, 0.1937, 0.711]], "relaxed_in": "r²SCAN", "starting_structure": "a calculated one from the Alexandria database"}, "ground_state": {"method": "r²SCAN", "program": "dft", "energy_above_hull_meV_per_atom": 21, "magnetic_order": "ferromagnetic"}, "notes_on_the_results": {"notes": ["Those differ slightly, which adds to the error of any difference between the runs, and can by itself fail a check.", "Under a small strain the magnetic atoms' orbitals changed their filling, so the response couldn't be followed.", "The remaining notes are on the crystal's structure and ground state.", "The ground state's Fermi level lies about 0.2 eV below a gap of about 1.6 eV, with 1 hole between them for every 11 atoms."]}, "run_times": {"this_calculation": ["PBEsol+U single point, 4 runs (11 atoms, 60 k-points, spin-polarised): 45 to 50 s each on 4 vCPUs (Intel Xeon), summing to 3.2 min.", "PBEsol+U search for the lowest filling of the orbitals, 2 runs (11 atoms, 18 k-points, spin-polarised, light settings): 9 to 83 s each on 4 vCPUs (Intel Xeon).", "PBEsol+U single point, 7 runs (11 atoms, spin-polarised): from 10 s (32 k-points, light settings) to 54 s (256 k-points) on 4 vCPUs (Intel Xeon), summing to 3.3 min.", "PBEsol+U relaxation (11 atoms, 294 k-points, spin-polarised, 19 steps): 15 min on 16 vCPUs (Intel Xeon).", "PBEsol+U relaxation, 2 runs (11 atoms, spin-polarised): 21 s (120 k-points, 3 steps) and 21 s (245 k-points, 2 steps) on 16 vCPUs (Intel Xeon).", "PBEsol+U single point with band energies, 3 runs (11 atoms, 245 k-points, spin-polarised): from 16 s (bands at 46 k-points) to 39 s (bands at 223 k-points) on 16 vCPUs (Intel Xeon), summing to 77 s.", "PBEsol+U DFPT Γ-point phonons, permittivity and Born charges with their ground state (11 atoms, 245 k-points, 384-point k-mesh for the field's response in a reduced basis, spin-polarised): 41 min on 16 vCPUs (Intel Xeon).", "PBEsol+U single point with Berry-phase polarisation, 6 runs (11 atoms, 448 k-points, spin-polarised): 13 to 68 s each on 16 vCPUs, summing to 3.8 min.", "Together these used 17 vCPU-hours."]}}